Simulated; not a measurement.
{"formula": "Mg3SiO4F2", "space_group": "Pnma", "property": "phonon spectrum", "method": {"name": "harmonic phonons by finite displacements in r²SCAN", "program": "The DFT code for the forces and phonopy 4.13 for the interpolation, with our own scripts for the force constants and sums", "known_error": "In our tests of r²SCAN on insulators without moments, the highest optical frequency at Γ, without any longitudinal shift, was typically 1.3% from the measured one (91 crystals) and the entropy at 298 K 1.2% (62), with nine in ten within about 6 and 4%, but one soft polar mode was 30% too low."}, "notes": ["The force constants are from frozen waves at 8 distinct wavevectors, on a superlattice that is at least 9 Å across.", "The LO–TO splitting is from Born charges and ε∞ found by perturbation theory with r²SCAN.", "The optical frequencies at Γ are without the shift of the longitudinal modes.", "On a superlattice under 10 Å across the displacements may be off by 5% or more, since it has few of the long waves on which they rest.", "The sums over the modes are given whether or not the crystal survives to each temperature, and leave out anharmonicity and thermal expansion.", "An instability between the calculated wavevectors could be missed, as could a weak one to a uniform strain.", "The Debye temperature is that of a Debye spectrum with the same mean frequency, and can lie far from the usual one, which rests on the sound waves.", "The dispersion's lines are in the reciprocal axes of the conventional cell, and run from Γ up to the wave that doubles the primitive cell. A point with * is interpolated, which is least sure for the lowest branches, and can make a real mode imaginary. At ζ = 0 the longitudinal modes have their shift for that direction. On a superlattice under 10 Å across, a low mode with * can be off by half or more, as one was in our test of HfVGe. Only the lowest and the highest modes are listed, and … stands for the rest.", "Wavevectors q are in the reciprocal axes of the conventional cell.", "The remaining notes are on the crystal's structure and ground state.", "The gap in r²SCAN is typically 20 to 30% too narrow, by our tests."], "structure": {"cell": {"a": 10.248, "b": 8.718, "c": 4.707}, "sites": [["Mg", "4c", 0.0933, 0.25, 0.0065], ["Mg", "8d", 0.1328, 0.5698, 0.51], ["Si", "4c", 0.2802, 0.25, 0.5806], ["O", "4c", 0.279, 0.25, 0.2378], ["O", "4c", 0.4261, 0.25, 0.7226], ["O", "8d", 0.2086, 0.103, 0.7325], ["F", "8d", 0.0331, 0.0846, 0.2732]], "relaxed_in": "r²SCAN", "starting_structure": "a measured one from the Crystallography Open Database"}, "values": {"has_imaginary_modes": false, "highest_frequency_cm-1": 1057, "optical_frequencies_at_gamma_cm-1": [111, 124, 157, 158, 162, 163, 169, 174, 181, 181, 182, 186, 204, 205, 210, 213, 215, 225, 225, 230, 234, 239, 241, 242, 252, 258, 258, 265, 271, 272, 276, 284, 286, 292, 293, 293, 301, 302, 303, 314, 319, 319, 319, 331, 332, 333, 337, 341, 343, 348, 356, 358, 359, 365, 369, 370, 371, 373, 376, 384, 391, 392, 395, 398, 401, 402, 415, 416, 419, 421, 422, 427, 431, 435, 437, 437, 439, 441, 444, 446, 468, 473, 475, 477, 480, 484, 489, 489, 520, 548, 553, 556, 561, 563, 570, 573, 581, 611, 614, 641, 644, 850, 853, 859, 863, 882, 886, 901, 904, 935, 942, 954, 963, 979, 981, 988, 991], "highest_longitudinal_frequency_at_gamma_cm-1": 1057, "frequencies_at_zone_boundary_cm-1": {"q = (1/2, 0, 0)": [68, 68, 74, 74, 128, 128, 163, 163, 164, 164, 178, 178, 179, 179, 182, 182, 191, 191, 220, 220, 234, 234, 243, 243, 245, 245, 252, 252, 262, 262, 269, 269, 272, 272, 286, 286, 286, 286, 290, 290, 302, 302, 309, 309, 324, 324, 333, 333, 341, 341, 344, 344, 352, 352, 360, 360, 367, 367, 371, 371, 378, 378, 390, 390, 395, 395, 402, 402, 412, 412, 416, 416, 425, 425, 428, 428, 437, 437, 442, 442, 453, 453, 472, 472, 474, 474, 478, 478, 487, 487, 522, 522, 550, 550, 556, 556, 568, 568, 591, 591, 613, 613, 642, 642, 852, 852, 861, 861, 884, 884, 920, 920, 944, 944, 974, 974, 981, 981, 990, 990], "q = (0, 1/2, 0)": [83, 83, 94, 94, 144, 144, 158, 158, 159, 159, 168, 168, 190, 190, 199, 199, 204, 204, 217, 217, 229, 229, 238, 238, 243, 243, 252, 252, 257, 257, 263, 263, 266, 266, 270, 270, 288, 288, 293, 293, 314, 314, 315, 315, 322, 322, 328, 328, 336, 336, 344, 344, 355, 355, 358, 358, 360, 360, 375, 375, 381, 381, 390, 390, 396, 396, 402, 402, 407, 407, 423, 423, 428, 428, 429, 429, 437, 437, 438, 438, 443, 443, 458, 458, 475, 475, 476, 476, 506, 506, 521, 521, 551, 551, 553, 553, 575, 575, 580, 580, 629, 629, 630, 630, 855, 855, 858, 858, 902, 902, 918, 918, 950, 950, 961, 961, 984, 984, 987, 987], "q = (1/2, 1/2, 0)": [111, 111, 111, 111, 119, 119, 119, 119, 182, 182, 182, 182, 195, 195, 195, 195, 216, 216, 216, 216, 226, 226, 226, 226, 240, 240, 240, 240, 261, 261, 261, 261, 273, 273, 273, 273, 280, 280, 280, 280, 315, 315, 315, 315, 332, 332, 332, 332, 340, 340, 340, 340, 354, 354, 354, 354, 371, 371, 371, 371, 385, 385, 385, 385, 399, 399, 399, 399, 411, 411, 411, 411, 432, 432, 432, 432, 441, 441, 441, 441, 451, 451, 451, 451, 474, 474, 474, 474, 510, 510, 510, 510, 552, 552, 552, 552, 578, 578, 578, 578, 629, 629, 629, 629, 856, 856, 856, 856, 912, 912, 912, 912, 955, 955, 955, 955, 985, 985, 985, 985], "q = (1/2, 0, 1/2)": [148, 148, 161, 161, 163, 163, 168, 168, 175, 175, 180, 180, 181, 181, 189, 189, 215, 215, 216, 216, 227, 227, 232, 232, 234, 234, 237, 237, 242, 242, 257, 257, 264, 264, 264, 264, 272, 272, 282, 282, 295, 295, 295, 295, 316, 316, 328, 328, 338, 338, 348, 348, 348, 348, 353, 353, 366, 366, 368, 368, 371, 371, 374, 374, 382, 382, 389, 389, 397, 397, 413, 413, 422, 422, 427, 427, 441, 441, 444, 444, 450, 450, 477, 477, 501, 501, 507, 507, 510, 510, 516, 516, 545, 545, 548, 548, 549, 549, 558, 558, 624, 624, 628, 628, 868, 868, 870, 870, 906, 906, 907, 907, 912, 912, 916, 916, 1030, 1030, 1035, 1035], "q = (0, 0, 1/2)": [150, 150, 152, 152, 155, 155, 171, 171, 172, 172, 176, 176, 193, 193, 202, 202, 214, 214, 215, 215, 225, 225, 230, 230, 233, 233, 234, 234, 247, 247, 252, 252, 255, 255, 268, 268, 279, 279, 293, 293, 295, 295, 299, 299, 305, 305, 312, 312, 338, 338, 349, 349, 350, 350, 357, 357, 358, 358, 367, 367, 370, 370, 376, 376, 388, 388, 392, 392, 401, 401, 409, 409, 418, 418, 431, 431, 431, 431, 443, 443, 468, 468, 478, 478, 495, 495, 506, 506, 510, 510, 514, 514, 542, 542, 550, 550, 553, 553, 558, 558, 612, 612, 639, 639, 868, 868, 870, 870, 899, 899, 905, 905, 908, 908, 930, 930, 1025, 1025, 1040, 1040], "q = (0, 1/2, 1/2)": [158, 158, 158, 158, 164, 164, 170, 170, 180, 180, 189, 189, 194, 194, 196, 196, 205, 205, 217, 217, 217, 217, 220, 220, 226, 226, 245, 245, 247, 247, 252, 252, 266, 266, 276, 276, 279, 279, 281, 281, 290, 290, 300, 300, 320, 320, 323, 323, 327, 327, 344, 344, 350, 350, 360, 360, 363, 363, 364, 364, 372, 372, 374, 374, 380, 380, 380, 380, 406, 406, 409, 409, 410, 410, 431, 431, 436, 436, 451, 451, 452, 452, 462, 462, 491, 491, 514, 514, 519, 519, 539, 539, 541, 541, 548, 548, 557, 557, 558, 558, 608, 608, 629, 629, 867, 867, 868, 868, 897, 897, 907, 907, 911, 911, 929, 929, 1027, 1027, 1037, 1037], "q = (1/2, 1/2, 1/2)": [161, 161, 161, 161, 168, 168, 168, 168, 184, 184, 184, 184, 187, 187, 187, 187, 208, 208, 208, 208, 223, 223, 223, 223, 239, 239, 239, 239, 254, 254, 254, 254, 262, 262, 262, 262, 277, 277, 277, 277, 308, 308, 308, 308, 314, 314, 314, 314, 331, 331, 331, 331, 359, 359, 359, 359, 366, 366, 366, 366, 375, 375, 375, 375, 387, 387, 387, 387, 401, 401, 401, 401, 419, 419, 419, 419, 438, 438, 438, 438, 460, 460, 460, 460, 502, 502, 502, 502, 529, 529, 529, 529, 547, 547, 547, 547, 556, 556, 556, 556, 620, 620, 620, 620, 868, 868, 868, 868, 907, 907, 907, 907, 914, 914, 914, 914, 1032, 1032, 1032, 1032]}, "dispersion_cm-1": {"(ζ, 0, 0)": {"ζ = 0": [0, 0, 0, 111, 124, 157, 158, 162, 163, 169, 174, 181, 181, 182, 186, 204, 205, "…", 979, 981, 982, 988, 992], "ζ = 1/4*": [35, 37, 66, 97, 106, 156, 162, 165, 168, 170, 175, 178, 181, 182, 184, "…", 978, 981, 981, 989, 992], "ζ = 1/2": [68, 68, 74, 74, 128, 128, 163, 163, 164, 164, 178, 178, 179, 179, 182, 182, 191, 191, 220, 220, 234, 234, 243, 243, 245, 245, 252, 252, 262, 262, "…", 920, 920, 944, 944, 974, 974, 981, 981, 990, 990]}, "(0, ζ, 0)": {"ζ = 0": [0, 0, 0, 111, 124, 157, 158, 162, 163, 169, 175, 181, 181, 182, 186, 205, 209, "…", 971, 979, 981, 988, 991], "ζ = 1/4*": [42, 48, 77, 121, 132, 135, 140, 159, 169, 169, 174, 183, 191, 191, 195, "…", 967, 981, 982, 987, 990], "ζ = 1/2": [83, 83, 94, 94, 144, 144, 158, 158, 159, 159, 168, 168, 190, 190, 199, 199, 204, 204, 217, 217, 229, 229, 238, 238, 243, 243, 252, 252, 257, 257, "…", 918, 918, 950, 950, 961, 961, 984, 984, 987, 987]}, "(0, 0, ζ)": {"ζ = 0": [0, 0, 0, 111, 124, 157, 158, 162, 163, 169, 174, 181, 182, 186, 186, 204, 205, "…", 963, 979, 988, 991, 1057], "ζ = 1/4*": [79, 87, 138, 148, 154, 159, 164, 170, 171, 171, 175, 177, 178, 188, 191, "…", 946, 1006, 1007, 1012, 1053], "ζ = 1/2": [150, 150, 152, 152, 155, 155, 171, 171, 172, 172, 176, 176, 193, 193, 202, 202, 214, 214, 215, 215, 225, 225, 230, 230, 233, 233, 234, 234, 247, 247, "…", 905, 905, 908, 908, 930, 930, 1025, 1025, 1040, 1040]}}, "density_of_states": {"bin_width_cm-1": 100, "percent_of_modes": [1, 12, 22, 22, 17, 10, 3, 0, 4, 7, 2]}, "mean_frequency_cm-1": 426, "mean_frequency_by_element_cm-1": {"Mg": 333, "Si": 603, "O": 513, "F": 304}, "debye_temperature_of_the_mean_frequency_K": 818, "widest_gap_cm-1": 184, "branch_groups": [{"branches": 100, "range_cm-1": [0, 593], "kinetic_energy_percent": {"Mg": 35, "O": 34, "F": 24}}, {"branches": 4, "range_cm-1": [608, 666], "kinetic_energy_percent": {"O": 75, "Si": 14, "Mg": 10}}, {"branches": 4, "range_cm-1": [850, 871], "kinetic_energy_percent": {"O": 97}}, {"branches": 12, "range_cm-1": [882, 1057], "kinetic_energy_percent": {"O": 57, "Si": 42}}], "zero_point_energy_meV_per_atom": 79.3, "vibrational_free_energy_meV_per_atom": {"50 K": 79, "100 K": 79, "200 K": 73, "298 K": 61, "600 K": -10, "1000 K": -158}, "vibrational_entropy_J_per_K_mol_atoms": {"50 K": 0.3, "100 K": 2.3, "200 K": 8.7, "298 K": 15.0, "600 K": 29.2, "1000 K": 41.2}, "isochoric_heat_capacity_J_per_K_mol_atoms": {"50 K": 1.1, "100 K": 5.4, "200 K": 13.4, "298 K": 17.7, "600 K": 22.5, "1000 K": 24.0}, "isochoric_specific_heat_at_298_K_J_per_g_K": 0.872, "mean_on_site_force_constant_N_per_m": {"Mg": 179, "Si": 779, "O": 308, "F": 118}, "rms_displacement_along_one_axis_at_298_K_Å": {"Mg": 0.072, "Si": 0.06, "O": 0.072, "F": 0.086}, "rms_displacement_along_one_axis_at_0_K_Å": {"Mg": 0.049, "Si": 0.04, "O": 0.052, "F": 0.058}, "rms_displacement_by_axis_at_298_K_Å": {"Mg": {"a": 0.071, "b": 0.073, "c": 0.072}, "Si": {"a": 0.064, "b": 0.062, "c": 0.054}, "O": {"a": 0.075, "b": 0.074, "c": 0.068}, "F": {"a": 0.081, "b": 0.089, "c": 0.087}}}, "ground_state": {"method": "r²SCAN", "program": "dft", "energy_above_hull_meV_per_atom": 0, "magnetic_order": "none"}, "notes_on_the_results": {"notes": ["The zone's boundary is listed only where a wave doubles the cell. The softest mode there has 36% of its kinetic energy on Mg, 33% on O, 15% on F and 15% on Si, and moves the atoms mostly along b."]}, "run_times": {"this_property": ["r²SCAN single point (40 atoms, 32 k-points): 27 s on 4 vCPUs (AMD EPYC).", "r²SCAN single point, 147 runs: from 9 s (40 atoms, 32 k-points) to 60 s (80 atoms, 16 k-points) on 16 vCPUs, summing to 74 min.", "r²SCAN DFPT permittivity and Born charges with their ground state (40 atoms, 24 k-points, further k-points of its own for the field's response): 28 s on 16 vCPUs (AMD EPYC).", "phonopy, phonon spectrum and thermal properties from given force constants (40 atoms): 8 s on 4 vCPUs (AMD EPYC).", "phonopy, phonon density of states from given force constants (40 atoms): 3 s on 4 vCPUs (AMD EPYC).", "phonopy, phonon dispersion from given force constants (40 atoms): 3 s on 4 vCPUs (AMD EPYC).", "Together these used 20 vCPU-hours."]}}